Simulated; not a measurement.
{"formula": "BaZnGa2Sn", "space_group": "Imm2", "property": "orbital make-up of the electronic states", "method": {"name": "r²SCAN, with Löwdin's projections of the states", "program": "our DFT code", "known_error": "In our tests on 61 crystals, our DFT code and VASP agreed within 0.05 eV on a centre and 1 point on a share nine times in ten, but another choice of orbitals often changes a share by 10 to 60% of itself, and typically moves a centre by 0.1 eV, or by 0.3 for an early metal's d and 0.7 for a metal's p."}, "notes": ["Our DFT code projects the states on free atoms' orbitals, made orthogonal by Löwdin's method, and our own script averages over energy, so counts and shares are approximate.", "A shell's centre is the mean energy of the middle 80% of its filled states, over all its element's atoms, and its marks are the means around their 10% and 90% points. Its count includes its share of the bonds, so a formally empty shell has one too.", "In our tests against measurement (in arXiv:1505.05245 and arXiv:2007.11150), r²SCAN put the d states of Zn and Cd 1.6 to 3.2 eV too high.", "Energies are from the Fermi level, and states are counted down to −17 eV. A shell may have gaps between its marks, so its centre is a mean and needn't be a level. Weight in a distant band can pull a mark far out, and the centre too.", "Densities of states are of both spins, and are converged to about 5%, except beside narrow peaks and in dips. Those at the Fermi level are averaged over about 0.1 eV, so beside a steep edge they take in its tail.", "The rest of the states lies in shells that aren't named, such as most elements' outer s, or in no orbital, as between the atoms. Most metals' empty p shells aren't projected on, so their neighbours' counts and shares take in part of that weight.", "The empty d shell of Ba is projected on for the shares, and not for the counts.", "The d shell of Ba is wide enough to take in part of the neighbours' states, so its weight at the Fermi level can be too high.", "These states are calculated without spin–orbit coupling, which would split Ba 5p and Sn 5p."], "structure": {"cell": {"a": 4.655, "b": 4.647, "c": 11.119}, "sites": [["Ba", "2a", 0, 0, 0], ["Zn", "2a", 0, 0, 0.3821], ["Ga", "2a", 0, 0, 0.6111], ["Ga", "2b", 0, 0.5, 0.2515], ["Sn", "2b", 0, 0.5, 0.7513]], "relaxed_in": "r²SCAN", "starting_structure": "a calculated one from the Alexandria database"}, "values": {"filled_shells": {"Ba 5p": {"electrons_per_atom": 5.9, "centre_eV": -13.84, "lower_mark_eV": -14.0, "upper_mark_eV": -13.0}, "Zn 3d": {"electrons_per_atom": 10.0, "centre_eV": -7.67, "lower_mark_eV": -7.9, "upper_mark_eV": -7.4}, "Ga 4s": {"electrons_per_atom": 1.4, "centre_eV": -6.01, "lower_mark_eV": -9.3, "upper_mark_eV": -2.0}, "Ga 4p": {"electrons_per_atom": 2.5, "centre_eV": -3.01, "lower_mark_eV": -8.5, "upper_mark_eV": -0.7}, "Sn 5s": {"electrons_per_atom": 1.5, "centre_eV": -7.38, "lower_mark_eV": -9.8, "upper_mark_eV": -2.9}, "Sn 5p": {"electrons_per_atom": 3.0, "centre_eV": -3.05, "lower_mark_eV": -7.6, "upper_mark_eV": -0.8}}, "states_at_the_fermi_level_per_eV_per_atom": 0.25, "mean_states_per_eV_per_atom_in_ranges_from_the_fermi_level": {"−1.5 to 0 eV": 0.4, "−0.3 to 0 eV": 0.22, "0 to 0.3 eV": 0.27, "0 to 1.5 eV": 0.36}, "shares_at_the_fermi_level_percent": {"Ga 4p": 44, "Ba 5d": 18, "Sn 5p": 17, "Ga 4s": 6, "Sn 5s": 5, "Zn 3d": 1, "the rest": 9}, "states_at_the_fermi_level_per_eV_per_atom_of_its_element": {"Ba 5d": 0.23, "Zn 3d": 0.006, "Ga 4s": 0.038, "Ga 4p": 0.27, "Sn 5s": 0.064, "Sn 5p": 0.22}}, "ground_state": {"method": "r²SCAN", "program": "our DFT code", "energy_above_hull_meV_per_atom": 37, "magnetic_order": "none"}, "notes_on_the_results": {"notes": ["Within 1.5 eV of the Fermi level the density of states, per eV and atom and averaged over about 0.1 eV, is highest (0.68) at +1.45 eV. Within 1.5 eV of the Fermi level it is lowest (0.21) at +0.55 eV."]}, "run_times": {"this_property": ["Our DFT code, r²SCAN single point with density of states, 2 runs (5 atoms, 8×8×8 k-mesh, 15×15×15 k-mesh for the density of states): 24 to 26 s each on 16 vCPUs (AMD EPYC).", "Of these, the runs added for the analysis of the shells (methods run: r²SCAN) used 6.4 vCPU-minutes.", "Of these, the runs added for the analysis of the Fermi level (methods run: r²SCAN) used 6.9 vCPU-minutes.", "A calculation may also rest on runs that weren't added for it."]}}